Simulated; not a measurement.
{"film": "amorphous In–Zn oxide (In:Zn = 1:3)", "defect": "one added H", "method": "Plane-wave PAW DFT in VASP 6.6.1, with the potentials In_d, Ga_d_GW, Zn, O and H, at 450 eV, in a periodic amorphous cell of about 72 metal atoms, made self-consistent at the one k-point (¼, ¼, ¼). Each run begins with a rough one in PBEsol, which in a charged cell gives a BRMIX warning, as it starts from neutral atoms. Every run is a single point at a structure that r²SCAN relaxed in our DFT code, in a cell that a learned potential had quenched. A defect's structure is a minimum from a search about one site. It needn't be the lowest there, nor its charge the stable one. The cell has one defect for about 100 O, and a uniform background cancels any charge. Its O are matched to the perfect film's by the least movement, which also names any vacant site, and a distance from the defect is from the nearest of that site and its H. The O K edge is the absorption of X-rays by one O's 1s electron, in the dipole approximation, as the mean of three polarisations. The cell is made self-consistent, without spin, with a whole 1s electron or half of one taken from that O and from the cell, in the meta-GGA r²SCAN or LAK. With that density held, the empty levels are found at four special k-points. A line's energy is its level, plus the cost in total energy of the whole hole in the same functional, plus one constant for each method, which puts crystalline ZnO's highest peak at 537.6 eV, the median of seven published spectra, which span 1.1 eV. Lines are Gaussians, 1 eV wide at half height, and there are no vibrations or excitations of a second electron. Everything is for 528 to 548 eV. The edge is where the cross-section first reaches 0.25 Mb, the mean energy is weighted by it, and a peak is a maximum that stands out by 3% of the highest. An initial-state shift is the depth of r²SCAN's 1s level with no hole, less the mean in the perfect cell. For that, the levels of the half of the atoms that lie furthest from the defect are aligned with the perfect cell's. The O is the hydroxyl's, or at a vacancy the one within 4 Å whose level the vacancy changes most, up or down. It's compared with the O at the same site of the perfect film. A film's spectrum would be the mean over all its O. The initial-state shifts aren't corrected for the charged defect's periodic images or background. In, Ga and Zn count as bonded to O within 2.65, 2.35 and 2.5 Å, and to H within 2.45, 2.2 and 2.25, and H to O within 1.3.", "film's_making": "The film is modelled by 7 cubic, periodic and stoichiometric cells of 153 atoms, with no surface and no hydrogen of their own. A learned potential cooled each from a melt, at 30 K/ps from 1,900 to 700 K, at no pressure. Most compositions were cooled more slowly, but those like this one then tend to crystallise. 3 more of this film's cells were dropped for beginning to crystallise. r²SCAN relaxed the cells to zero pressure, though a cube keeps a shear stress of about 1 GPa, and aged them: it put a vacancy (neutral, and +2) or a proton at each O, or a hydride beside each metal atom, relaxed, undid that and relaxed again, and kept any form that was over 0.04 eV lower with no O–O or metal–metal bond. A wider search can still find lower ones. A sputtered or ALD film isn't made so, and its structure may differ.", "known_errors": "At three sites in r²SCAN with a whole hole, a 3×3×3 mesh in place of the four k-points changed the cross-section by 1% on average, and moved the edge and peaks by at most 0.1 eV, though a faint peak can come or go. No larger cell was tried, and no second code has repeated a spectrum.", "lab_check": "Six measured peaks of crystalline β-Ga₂O₃, In₂O₃ and Mg(OH)₂ were compared with our nearest ones. On the scale that we had fixed beforehand, from the highest peaks of ZnO and MgO, r²SCAN's with a whole hole were 1.0 eV off on average, or 30% of the peaks' spacing, which misses our bar of 15%. That matched different peaks of MgO, so after seeing the spectra we set the scale here on ZnO alone. On it the miss is 0.5 eV (15%) with a whole hole in either functional, which is no fresh test. Half a hole does as well on the oxides, but gives no separate first peak in the hydroxide. The heights weren't checked, and we found no measured spectrum of a film like these or of a defect.", "series": "O K edges: added H atoms in amorphous In–Zn oxide (In:Zn = 1:3)", "cell": {"name": "cell 6, site 146", "atoms_with_no_defect": "In18 Zn54 O81", "side_Å": 12.46, "film's_density_g/cm³": 6.03}, "charge": "+1", "hydrogen_is": "a hydroxyl", "atoms_within_4_Å_of_the_defect_or_described_below,_by_their_numbers_in_this_cell,_xyz_in_Å": "H 153: 0.00 0.00 0.00; O 150: 0.17 -0.83 0.48; O 127: -0.60 1.43 -1.20; Zn 25: 1.04 -1.73 -1.17; Zn 67: -1.19 2.08 0.58; Zn 21: -1.63 -0.21 -1.87; Zn 37: -1.64 -1.37 1.32; In 7: 0.86 -0.14 2.43; O 83: 2.10 -0.20 -1.66; O 146: 0.20 1.84 1.95; Zn 27: 1.14 1.45 -2.06; O 122: -2.61 -0.95 -0.32; O 79: -0.45 -1.60 -2.49; O 119: 2.89 0.29 1.63; O 108: -1.31 -0.63 3.03; Zn 30: 3.36 0.34 -0.28; Zn 70: -3.70 0.56 0.03; O 82: -2.93 2.32 -0.35; O 149: 1.91 -3.37 -0.58; O 89: 1.84 -2.06 2.81", "O": "atom 150", "is": "a hydroxyl's O", "neighbours_(and_how_many_O_each_metal_has)": "Zn at 2.06 Å (4 O), Zn at 2.07 Å (4 O), In at 2.18 Å (6 O); H at 0.979 Å", "from_the_defect_Å": 0.98, "in_the_perfect_film": "Zn at 1.91 Å (4 O), Zn at 1.91 Å (4 O), In at 2.05 Å (6 O)", "moved_from_there_Å": 0.3, "initial-state_shift_in_r²SCAN_eV": 1.17, "of_which_the_change_from_the_perfect_film_eV": 1.91, "absorption_in_the_perfect_film": {"cross-section_in_Mb_at_every_0.5_eV_from_528_eV": {"r²SCAN, whole hole": "0.00 0.00 0.00 0.00 0.02 0.06 0.15 0.28 0.40 0.56 0.63 0.59 0.60 0.67 0.71 0.74 0.83 0.87 0.86 0.86 0.86 0.81 0.73 0.66 0.58 0.51 0.43 0.39 0.37 0.37 0.36 0.34 0.31 0.29 0.30 0.32 0.32 0.34 0.35 0.36 0.37", "r²SCAN, half a hole": "0.00 0.00 0.01 0.02 0.06 0.13 0.22 0.31 0.44 0.55 0.57 0.60 0.66 0.67 0.64 0.72 0.85 0.94 0.98 1.00 1.01 1.03 0.98 0.87 0.79 0.67 0.56 0.52 0.51 0.50 0.46 0.41 0.36 0.35 0.37 0.37 0.38 0.38 0.39 0.41 0.41", "LAK, whole hole": "0.00 0.00 0.00 0.00 0.02 0.07 0.17 0.29 0.39 0.55 0.61 0.58 0.62 0.70 0.72 0.73 0.80 0.85 0.84 0.83 0.83 0.78 0.70 0.63 0.55 0.48 0.41 0.37 0.36 0.35 0.35 0.33 0.31 0.29 0.30 0.31 0.32 0.33 0.34 0.35 0.37"}, "peaks_in_eV_(and_Mb)": {"r²SCAN, whole hole": "532.9 (0.64), 536.6 (0.87)", "r²SCAN, half a hole": "534.3 (0.68), 538.5 (1.03)", "LAK, whole hole": "532.9 (0.61), 536.6 (0.85)"}, "edge_eV": {"r²SCAN, whole hole": 531.37, "r²SCAN, half a hole": 531.15, "LAK, whole hole": 531.33}, "mean_energy_eV": {"r²SCAN, whole hole": 538.47, "r²SCAN, half a hole": 538.67, "LAK, whole hole": 538.42}}, "absorption_with_the_defect": {"cross-section_in_Mb_at_every_0.5_eV_from_528_eV": {"r²SCAN, whole hole": "0.00 0.00 0.00 0.00 0.00 0.00 0.00 0.00 0.01 0.03 0.09 0.21 0.38 0.56 0.82 0.96 0.91 0.98 1.21 1.32 1.26 1.20 1.16 1.03 0.90 0.84 0.75 0.64 0.54 0.43 0.36 0.31 0.28 0.28 0.28 0.29 0.28 0.27 0.29 0.31 0.30", "r²SCAN, half a hole": "0.00 0.00 0.00 0.00 0.00 0.00 0.00 0.00 0.02 0.05 0.12 0.21 0.31 0.45 0.58 0.62 0.63 0.73 0.86 0.98 1.14 1.31 1.46 1.48 1.40 1.30 1.18 1.02 0.81 0.65 0.52 0.43 0.39 0.38 0.38 0.36 0.34 0.34 0.37 0.36 0.35", "LAK, whole hole": "0.00 0.00 0.00 0.00 0.00 0.00 0.00 0.00 0.01 0.03 0.08 0.20 0.36 0.52 0.77 0.97 0.96 1.01 1.22 1.34 1.25 1.17 1.12 1.00 0.87 0.82 0.76 0.64 0.54 0.43 0.35 0.31 0.28 0.27 0.27 0.28 0.28 0.27 0.28 0.30 0.31"}, "peaks_in_eV_(and_Mb)": {"r²SCAN, whole hole": "535.5 (0.96), 537.4 (1.32)", "r²SCAN, half a hole": "539.3 (1.49)", "LAK, whole hole": "537.5 (1.34)"}, "edge_eV": {"r²SCAN, whole hole": 533.61, "r²SCAN, half a hole": 533.7, "LAK, whole hole": 533.67}, "mean_energy_eV": {"r²SCAN, whole hole": 539.22, "r²SCAN, half a hole": 539.94, "LAK, whole hole": 539.22}}, "change_from_the_perfect_film_eV": {"edge": {"r²SCAN, whole hole": 2.24, "r²SCAN, half a hole": 2.54, "LAK, whole hole": 2.34}, "mean energy": {"r²SCAN, whole hole": 0.75, "r²SCAN, half a hole": 1.26, "LAK, whole hole": 0.8}}, "run_times": ["r²SCAN ground state, with core levels and field gradients, in VASP, 2 runs (153 to 154 atoms): 509 to 536 s each on 16 vCPUs (Intel Xeon).", "r²SCAN single point with a core hole, and its absorption at that density, in VASP, 2 runs (153 to 154 atoms): 1,570 to 1,611 s each on 16 vCPUs (AMD EPYC, Intel Xeon).", "r²SCAN single point with half a core hole, and its absorption at that density, in VASP, 2 runs (153 to 154 atoms): 1,362 to 1,428 s each on 16 vCPUs (Intel Xeon).", "LAK single point with a core hole, and its absorption at that density, in VASP, 2 runs (153 to 154 atoms): 1,676 to 1,800 s each on 16 vCPUs (AMD EPYC).", "LAK ground state, with core levels and field gradients, in VASP, 2 runs (153 to 154 atoms): 790 to 1,242 s each on 16 vCPUs (AMD EPYC, Intel Xeon)."]}